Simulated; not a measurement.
{"formula": "TaRh2Cu", "space_group": "Fm-3m", "property": "plasma frequency and Fermi velocity", "method": {"name": "r²SCAN", "program": "The DFT code and BoltzTraP2 26.3.1", "known_error": "In our tests on 28 metals, its plasma frequencies missed the measured ones by 13% in the median and were mostly too high, most of all in the magnets Fe and FeSn, at 1.7 and 2.6 times the measured."}, "notes": ["BoltzTraP2 interpolated the bands from 120 irreducible k-points. The sums over the Fermi surface are at 300 K, without spin–orbit coupling. The plasma frequency is Drude's, unscreened. All electrons are taken to have one mean free path λ, which isn't calculated. Correlations that make electrons heavier are left out."], "structure": {"cell": {"a": 6.095}, "sites": [["Ta", "4a", 0, 0, 0], ["Rh", "8c", 0.25, 0.25, 0.25], ["Cu", "4b", 0.5, 0.5, 0.5]], "relaxed_in": "r²SCAN", "starting_structure": "a calculated one from the Open Quantum Materials Database"}, "values": {"plasma_frequency_eV": 3.48, "rms_fermi_velocity_1e5_m_per_s": 5.24, "resistivity_times_mean_free_path_1e-16_ohm_m2": 23.4}, "ground_state": {"method": "r²SCAN", "program": "dft", "energy_above_hull_meV_per_atom": 0, "magnetic_order": "none"}, "notes_on_the_results": {"notes": ["On their own k-mesh, these sums have 0.24 states per eV and atom at the Fermi level.", "The remaining notes are on the crystal's structure and ground state.", "The crystal's relaxation began in space group Pmmn with 8 atoms in the primitive cell, and ended within 0.03 Å of the higher symmetry of space group Fm-3m."]}, "run_times": {"this_property": ["r²SCAN single point with band energies, 3 runs (4 atoms, 9×9×9 k-mesh): from 4 s (bands at 56 k-points) to 10 s (bands at 320 k-points) on 4 vCPUs, summing to 22 s.", "BoltzTraP2, band interpolation and Boltzmann transport, 2 runs (4 atoms, 2 bands): 5 s (120 irreducible k-points) and 6 s (56 irreducible k-points) on 4 vCPUs (AMD EPYC).", "Together these used 2.2 vCPU-minutes."]}}